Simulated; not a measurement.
{"material": "amorphous SiO₂/largely crystalline HfO₂ with an oxide layer of Li", "family": "dipole layers between amorphous silica and largely crystalline hafnia", "design": {"dopant": "Li", "codopant": null, "share": 50}, "added_cations_1e14_per_cm2": {"Li": 7.26}, "method": "Learned potentials made this structure. NEP89 quenched the two films, and PET-MAD relaxed them, and then, with every mass set to 25 u, melted the middle of the stack at 5000 K, held it at 3200 K for 4.5 ps, cooled it to 1400 K in 9 ps and then to 100 K, and relaxed it. r²SCAN at 500 eV (PAW, Γ point, dipole correction) then relaxed it for up to 12 steps, towards 0.12 eV/Å. Atoms tagged 0 stayed where the potentials put them, and those tagged 2 moved as one body. The undoped stacks' and crystalline oxides' values were calculated beforehand in the DFT code, with the same PAW files. A threshold shift is the vacuum step of a blank, which is the same stack with a layer of HfO₂, less this stack's.", "check_against_measurements": "This method missed its check: for six elements, differences between mean shifts were 0.32 V off, where 0.25 was allowed and predicting no change gives 0.44. That supports a large change's direction, and not its size. The other quantities are unchecked. No measured shift was compared for Li.", "limits": "There is no silicon channel, gate metal or fixed charge, and the layer was put at the interface by hand. The potentials have no explicit long-range electrostatics. PET-MAD's energies favour large dipoles more than r²SCAN's do, so it probably exaggerates differences between layers. The slab's free faces can set its gap. The melt's height is fixed by an assumed volume for each oxide, which the added thickness mostly repeats.", "note": "This is one small glass. Its step scatters from glass to glass by 0.6 to 1.2 V, depending on the layer, so only the mean of many is a prediction. A state's shares are as the DFT code divides it among the atoms, and another division would give other shares.", "zero_of_the_shifts": "The blank only adds HfO₂ to HfO₂, which should shift nothing, yet its vacuum step lies 0.26 ± 0.05 V from that of the stack with no layer, for an unknown cause. So the zero of these shifts is unsure by about that much, and those from the blank were mostly more negative than the measured ones.", "threshold_shift_of_all_cells_V": {"mean": -0.852, "standard_error": 0.079, "cells": 126, "mean_from_the_stack_with_no_layer": -0.586}, "r2SCAN": {"vacuum_step_hafnia_less_silica_eV": -1.197, "slab_gap_eV": 4.222, "highest_filled_state_shares": {"Si": 0.03, "O": 0.94, "Hf": 0.0, "Li": 0.03}, "lowest_empty_state_shares": {"Si": 0.0, "O": 0.39, "Hf": 0.61, "Li": 0.0}, "threshold_shift_V": -0.408, "largest_force_left_eV_per_angstrom": 0.071, "dopants": {"Li": {"effective_coordination_number": 2.96, "oxygen_bond_angstrom": 1.962, "share_of_its_oxygens_on_Si": 0.78, "share_of_its_oxygens_on_Hf": 0.5}}, "Si_O_Si_bridges": 40, "oxygens_on_one_Si": 16, "O_O_bonds": 0}, "structure_from_the_learned_potentials": {"cell_angstrom": [10.5, 10.5, 28.0], "elements": "Si Si O O Si O O Si O Si Si Si O O O O Si Si O O O O Si O O O O O Si O Si O O O O O Si O Si O Si O O O O O O O O O Si O Si Si Si Si O Si O O O O O Si Si O O O O O O Si O Hf O Hf O O O O O O O O O Hf O Hf Hf O O O O O O Hf Hf O Hf Hf O O O O O O Hf Hf O Hf Hf Hf O O Hf O Hf O O Hf O Hf O O Hf Hf O Hf O O O O O O Hf O O O O Hf O Hf O O Li Li O Li Li Li Li O O Li Li O", "tags": "011000010001101000101101010110100101011010111000000101110001111011010101222121111121211212211212111121122221112122212222222212112221112211221111111111111111", "positions_angstrom": [[4.136, 7.156, 6.653], [6.479, 1.824, 11.801], [6.779, 0.265, 11.703], [8.192, 3.64, 8.972], [0.783, 10.255, 6.305], [3.46, 0.611, 9.337], [5.888, 6.121, 8.872], [4.243, 6.33, 12.038], [10.328, 5.417, 8.25], [1.398, 2.364, 6.799], [1.23, 7.497, 6.224], [2.096, 9.993, 12.979], [7.808, 2.664, 11.438], [1.045, 3.868, 6.375], [2.823, 2.835, 10.55], [9.166, 0.664, 9.17], [3.33, 0.616, 7.73], [4.938, 7.411, 9.269], [5.105, 6.729, 13.349], [4.761, 0.127, 7.191], [4.405, 9.215, 16.734], [8.569, 8.249, 13.381], [5.347, 4.935, 7.85], [1.524, 8.816, 11.957], [4.253, 4.158, 8.759], [3.327, 9.373, 13.797], [7.31, 9.97, 7.406], [1.341, 6.671, 10.23], [9.602, 7.106, 13.76], [4.71, 5.647, 6.534], [8.638, 3.709, 10.558], [0.608, 2.029, 8.18], [0.932, 1.259, 5.67], [1.033, 0.807, 10.381], [3.703, 7.352, 8.212], [4.458, 4.84, 11.393], [5.804, 9.42, 7.475], [5.357, 2.469, 10.754], [9.409, 4.311, 14.928], [8.168, 1.87, 7.025], [10.442, 1.656, 9.589], [9.794, 10.191, 6.902], [4.172, 4.877, 16.85], [6.136, 2.215, 13.367], [2.677, 6.467, 12.429], [0.265, 6.257, 5.781], [1.03, 7.616, 7.854], [5.348, 8.243, 6.406], [2.071, 10.156, 7.324], [5.714, 8.797, 8.978], [7.937, 3.423, 7.398], [10.099, 2.953, 10.466], [8.584, 0.428, 7.649], [2.598, 1.213, 10.592], [4.252, 3.601, 10.355], [1.411, 7.214, 11.762], [6.418, 3.913, 7.221], [10.377, 4.962, 6.688], [2.784, 7.264, 5.796], [4.567, 7.372, 10.814], [0.024, 6.716, 12.454], [8.487, 5.208, 10.974], [8.458, 3.158, 14.315], [0.256, 6.779, 9.019], [6.901, 2.83, 14.643], [8.886, 5.682, 14.19], [2.973, 2.084, 7.1], [9.39, 7.434, 9.54], [0.846, 8.879, 5.454], [0.416, 3.723, 14.936], [8.918, 4.305, 6.443], [5.961, 7.083, 17.492], [3.563, 0.147, 22.482], [10.183, 7.145, 21.018], [6.049, 1.895, 20.718], [8.632, 5.239, 18.397], [6.046, 5.394, 20.725], [4.785, 7.152, 18.669], [5.715, 6.951, 15.905], [7.38, 3.437, 18.399], [6.774, 5.702, 17.814], [1.846, 9.188, 16.794], [0.798, 8.893, 20.726], [2.097, 3.551, 18.646], [0.795, 5.396, 20.732], [1.487, 7.262, 16.34], [0.938, 0.124, 13.906], [2.27, 1.896, 22.11], [5.87, 0.168, 16.811], [8.811, 3.644, 22.487], [8.772, 1.9, 20.523], [9.934, 0.156, 18.933], [7.436, 0.279, 18.135], [3.525, 1.902, 20.526], [6.911, 8.378, 17.696], [10.182, 3.645, 21.015], [3.302, 1.881, 18.432], [0.103, 7.536, 14.942], [0.687, 3.496, 17.08], [8.576, 1.871, 18.426], [6.048, 8.894, 20.723], [3.09, 7.079, 15.363], [9.948, 3.669, 18.861], [3.523, 8.893, 20.53], [3.561, 3.644, 22.485], [8.769, 5.394, 20.53], [2.269, 5.394, 22.115], [3.27, 9.035, 18.387], [9.672, 9.464, 16.67], [8.691, 8.999, 18.301], [2.268, 8.893, 22.113], [0.689, 0.246, 17.256], [8.811, 0.147, 22.477], [8.81, 7.145, 22.488], [7.518, 8.893, 22.111], [9.472, 7.096, 18.664], [10.186, 0.145, 21.01], [6.37, 3.644, 22.536], [3.52, 5.394, 20.528], [7.52, 1.896, 22.107], [3.56, 7.144, 22.483], [4.936, 0.145, 21.012], [6.372, 0.147, 22.536], [1.12, 3.643, 22.542], [3.087, 5.326, 18.414], [7.518, 5.393, 22.113], [6.123, 9.801, 14.998], [5.741, 3.652, 17.154], [1.123, 0.146, 22.536], [1.12, 7.147, 22.546], [6.37, 7.145, 22.539], [4.651, 3.605, 18.947], [4.696, 0.136, 18.858], [2.104, 0.213, 18.764], [4.932, 3.644, 21.011], [8.772, 8.891, 20.528], [1.891, 1.862, 16.749], [2.266, 7.244, 18.395], [0.798, 1.897, 20.723], [4.932, 7.143, 21.012], [4.667, 1.88, 16.94], [4.634, 8.379, 14.819], [9.253, 4.658, 16.541], [1.43, 5.362, 17.039], [7.873, 10.074, 10.452], [0.945, 1.965, 14.261], [6.909, 1.942, 16.02], [7.182, 9.683, 13.33], [4.349, 5.622, 15.186], [6.717, 6.004, 14.428], [10.013, 9.472, 14.662], [2.89, 0.619, 12.045], [6.177, 4.206, 15.157], [9.014, 6.903, 11.277], [8.11, 6.022, 9.303], [9.846, 1.858, 16.909]]}, "structure_after_r2SCAN": {"cell_angstrom": [10.5, 10.5, 28.0], "elements": "Si Si O O Si O O Si O Si Si Si O O O O Si Si O O O O Si O O O O O Si O Si O O O O O Si O Si O Si O O O O O O O O O Si O Si Si Si Si O Si O O O O O Si Si O O O O O O Si O Hf O Hf O O O O O O O O O Hf O Hf Hf O O O O O O Hf Hf O Hf Hf O O O O O O Hf Hf O Hf Hf Hf O O Hf O Hf O O Hf O Hf O O Hf Hf O Hf O O O O O O Hf O O O O Hf O Hf O O Li Li O Li Li Li Li O O Li Li O", "tags": "011000010001101000101101010110100101011010111000000101110001111011010101222121111121211212211212111121122221112122212222222212112221112211221111111111111111", "positions_angstrom": [[4.136, 7.156, 6.653], [6.572, 1.631, 11.643], [6.979, 0.097, 11.481], [8.192, 3.64, 8.972], [0.783, 10.255, 6.305], [3.46, 0.611, 9.337], [5.888, 6.121, 8.872], [4.342, 6.157, 11.958], [10.328, 5.417, 8.25], [1.398, 2.364, 6.799], [1.23, 7.497, 6.224], [2.181, 9.729, 12.958], [7.825, 2.617, 11.394], [1.045, 3.868, 6.375], [2.896, 2.754, 10.623], [9.166, 0.664, 9.17], [3.33, 0.616, 7.73], [4.938, 7.411, 9.269], [5.248, 6.506, 13.24], [4.761, 0.127, 7.191], [4.528, 8.849, 16.597], [8.678, 7.864, 13.226], [5.347, 4.935, 7.85], [1.566, 8.575, 11.943], [4.253, 4.158, 8.759], [3.457, 9.098, 13.687], [7.31, 9.97, 7.406], [1.396, 6.558, 10.15], [9.696, 6.713, 13.661], [4.71, 5.647, 6.534], [8.641, 3.699, 10.552], [0.608, 2.029, 8.18], [0.932, 1.259, 5.67], [1.021, 0.801, 10.393], [3.703, 7.352, 8.212], [4.644, 4.689, 11.332], [5.804, 9.42, 7.475], [5.426, 2.292, 10.616], [9.517, 3.918, 14.785], [8.168, 1.87, 7.025], [10.444, 1.662, 9.588], [9.794, 10.191, 6.902], [4.31, 4.479, 16.704], [6.196, 1.882, 13.231], [2.773, 6.218, 12.336], [0.265, 6.257, 5.781], [1.03, 7.616, 7.854], [5.348, 8.243, 6.406], [2.071, 10.156, 7.324], [5.714, 8.797, 8.978], [7.937, 3.423, 7.398], [10.115, 2.967, 10.457], [8.584, 0.428, 7.649], [2.601, 1.141, 10.621], [4.332, 3.471, 10.306], [1.494, 6.974, 11.709], [6.418, 3.913, 7.221], [10.377, 4.962, 6.688], [2.784, 7.264, 5.796], [4.581, 7.302, 10.811], [0.143, 6.377, 12.372], [8.467, 5.194, 10.977], [8.575, 2.761, 14.16], [0.256, 6.779, 9.019], [7.008, 2.471, 14.491], [8.978, 5.292, 14.064], [2.973, 2.084, 7.1], [9.417, 7.46, 9.584], [0.846, 8.879, 5.454], [0.532, 3.358, 14.768], [8.918, 4.305, 6.443], [6.101, 6.684, 17.345], [3.7, -0.275, 22.321], [10.32, 6.722, 20.858], [6.186, 1.473, 20.558], [8.76, 4.83, 18.246], [6.184, 4.972, 20.565], [4.928, 6.747, 18.518], [5.824, 6.577, 15.766], [7.521, 3.022, 18.246], [6.911, 5.301, 17.662], [1.97, 8.756, 16.66], [0.935, 8.471, 20.566], [2.222, 3.135, 18.501], [0.933, 4.973, 20.571], [1.615, 6.842, 16.196], [1.032, -0.214, 13.949], [2.407, 1.474, 21.95], [6.009, -0.218, 16.679], [8.949, 3.222, 22.326], [8.91, 1.478, 20.362], [10.087, -0.257, 18.761], [7.584, -0.116, 17.976], [3.662, 1.48, 20.366], [7.048, 7.978, 17.551], [10.32, 3.223, 20.855], [3.428, 1.471, 18.273], [0.167, 7.139, 14.862], [0.828, 3.09, 16.924], [8.732, 1.464, 18.27], [6.185, 8.472, 20.562], [3.207, 6.701, 15.207], [10.085, 3.254, 18.699], [3.661, 8.471, 20.369], [3.698, 3.222, 22.324], [8.907, 4.972, 20.37], [2.406, 4.971, 21.954], [3.391, 8.624, 18.239], [9.786, 9.07, 16.509], [8.832, 8.592, 18.141], [2.406, 8.471, 21.953], [0.836, -0.161, 17.058], [8.949, -0.275, 22.316], [8.947, 6.722, 22.328], [7.655, 8.471, 21.95], [9.613, 6.683, 18.504], [10.323, -0.277, 20.849], [6.508, 3.221, 22.376], [3.657, 4.972, 20.368], [7.657, 1.474, 21.946], [3.697, 6.722, 22.323], [5.073, -0.277, 20.852], [6.51, -0.276, 22.376], [1.257, 3.221, 22.382], [3.219, 4.906, 18.261], [7.655, 4.971, 21.953], [6.26, 9.435, 14.853], [5.882, 3.251, 17.011], [1.26, -0.276, 22.376], [1.257, 6.725, 22.386], [6.507, 6.723, 22.378], [4.785, 3.195, 18.788], [4.833, -0.273, 18.712], [2.234, -0.193, 18.591], [5.069, 3.222, 20.85], [8.909, 8.469, 20.368], [2.039, 1.465, 16.591], [2.4, 6.823, 18.246], [0.935, 1.474, 20.562], [5.07, 6.72, 20.852], [4.801, 1.479, 16.8], [4.748, 8.045, 14.697], [9.376, 4.246, 16.396], [1.575, 4.942, 16.882], [8.207, 9.839, 10.379], [0.987, 1.644, 14.087], [7.018, 1.569, 15.856], [7.274, 9.401, 13.167], [4.481, 5.258, 15.072], [6.823, 5.648, 14.285], [10.076, 9.075, 14.561], [2.865, 0.438, 12.036], [6.324, 3.857, 15.022], [9.022, 6.897, 11.324], [8.104, 6.032, 9.335], [9.983, 1.455, 16.737]]}, "run_times": ["melt and quench of 2 cells with the learned potential PET-MAD, 64 runs (156 atoms): 1,979 to 5,468 s each on 4 vCPUs (AMD EPYC, Intel Xeon).", "r²SCAN relaxation, 126 runs (156 atoms): 79 to 797 s each on 16 vCPUs (AMD EPYC, Intel Xeon).", "HSE06 single point, 4 runs (156 atoms): 360 to 636 s each on 16 vCPUs (AMD EPYC, Intel Xeon)."]}